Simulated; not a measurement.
{"formula": "TeS2", "space_group": "C2", "property": "spontaneous polarisation and its reversal", "method": {"name": "r²SCAN+rVV10, by the Berry phase along a path from a relaxed non-polar structure, at 0 K", "program": "The DFT code, with our own scripts for that structure, the path, the branch and the barrier", "known_error": "In our tests on 22 ferroelectric phases, the polarisation at 0 K was typically 28% from the one measured at finite temperature and usually too high, by half or more in all five with barriers under 5 meV per atom. At worst it was 6.6 times the measured one in SrBi₂Ta₂O₉ and 3.5 times in Sn₂P₂S₆, or 1.9 and 2.3 times other published values, which we took up only after seeing those misses. No measurement tests the barrier or the field."}, "notes": ["The polarisation by this route is the change from the reference, a non-polar structure halfway to the reversed crystal, on the one branch that the Berry phase follows over 5 points of a path from there to the crystal, which are interpolated and not relaxed. It is the charge that this route carries, and one that moves other atoms, or turns whole molecules, can give another size or the opposite sign.", "The reference was relaxed with its symmetry held, and is given with its own axes, origin and order of sites.", "The shifts of the crystal's sites run from the reference to the crystal, and are measured from the mean of the S atoms.", "The reference is the top of the path. Another route could be easier.", "The ideal field comes from the path's steepest slope of the energy against the polarisation, with the whole crystal turning over at once. Real crystals switch at far lower fields, by moving the walls between domains, if they don't break down first.", "The search went on to far references, which take a large shear, or a shift of over 1.2 Å for some atom or 0.56 Å as a root mean square.", "The values leave out spin–orbit coupling.", "The remaining notes are on the crystal's structure and ground state.", "The gap in r²SCAN+rVV10 is typically 20 to 30% too narrow, by our tests."], "structure": {"cell": {"a": 7.885, "b": 4.171, "c": 4.919, "beta": 89.94}, "sites": [["Te", "2a", 0, 0, 0], ["S", "4c", 0.097, 0.6262, 0.6438]], "relaxed_in": "r²SCAN+rVV10", "starting_structure": "a guess, made by putting other elements into another crystal's structure, and relaxing or resizing it with learned potentials"}, "values": {"spontaneous_polarisation_μC_per_cm2": null, "switching_barrier_upper_bound_meV_per_atom": 27.2, "polar_well_depth_upper_bound_meV_per_atom": 27.2, "ideal_switching_field_upper_bound_MV_per_cm": 4.0, "polarisation_by_this_route_μC_per_cm2": 62.4, "its_components_along_the_axes_μC_per_cm2": {"b": -62.4}, "quanta_between_branches_μC_per_cm2": {"b": 82.6}, "shifts_along_the_polarisation_Å": {"Te": 0.53, "S": 0.0}, "reference_band_gap_eV": 0.98, "reference_energy_above_the_crystal_meV_per_atom": 27.2, "reference_structure": {"space_group": "C2/m", "cell": {"a": 8.302, "b": 3.792, "c": 4.934, "beta": 91.36}, "sites": [["Te", "2a", 0, 0, 0], ["S", "4i", 0.4063, 0, 0.3566]]}}, "ground_state": {"method": "r²SCAN+rVV10", "program": "dft", "energy_above_hull_meV_per_atom": 52, "magnetic_order": "none"}, "notes_on_the_results": {"notes": ["The polarisation is given as this route's and not as the crystal's, since its atoms are all chalcogens, whose order alone may make it polar. The crystal's own distortion may give far less.", "The path has a gap at every point that was calculated.", "A far one, in space group I4/mmm, lies 443 meV per atom above the crystal. It gives no polarisation, since it has no gap, or one under 0.15 eV, in r²SCAN+rVV10 (whose gaps are usually too narrow)."]}, "run_times": {"this_property": ["r²SCAN+rVV10 relaxation, 4 runs (3 atoms): from 7 s (120 k-points, 6 steps) to 14 s (576 k-points, 7 steps) on 4 vCPUs (AMD EPYC), summing to 41 s.", "r²SCAN+rVV10 relaxation, 2 runs (3 atoms, 6 steps): 9 s (480 k-points) and 10 s (3,200 k-points) on 16 vCPUs (AMD EPYC).", "r²SCAN+rVV10 single point with band energies, 3 runs (3 atoms, 300 k-points): from 6 s (bands at 11 k-points) to 14 s (bands at 469 k-points) on 4 vCPUs (AMD EPYC), summing to 27 s.", "r²SCAN+rVV10 single point with Berry-phase polarisation, 5 runs (3 atoms, 1,296 k-points): 32 to 55 s each on 4 vCPUs (AMD EPYC), summing to 3.5 min.", "Together these used 24 vCPU-minutes."]}}